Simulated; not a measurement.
{"film": "amorphous In–Ga–Zn oxide (In:Ga:Zn = 2:1:1)", "defect": "one H in an oxygen vacancy", "method": "Plane-wave PAW DFT in VASP 6.6.1, with the potentials In_d, Ga_d_GW, Zn, O and H, at 450 eV, in a periodic amorphous cell of about 72 metal atoms, made self-consistent at the one k-point (¼, ¼, ¼). Each run begins with a rough one in PBEsol, which in a charged cell gives a BRMIX warning, as it starts from neutral atoms. Every run is a single point at a structure that r²SCAN relaxed in our DFT code, in a cell that a learned potential had quenched. A defect's structure is a minimum from a search about one site. It needn't be the lowest there, nor its charge the stable one. The cell has one defect for about 100 O, and a uniform background cancels any charge. Its O are matched to the perfect film's by the least movement, which also names any vacant site, and a distance from the defect is from the nearest of that site and its H. r²SCAN and LAK are meta-GGAs, and HSE06 is a screened hybrid. A quadrupole coupling, as NMR sees it, is C_Q = eQV_zz/h, where V_zz is the largest principal value in size of the electric field gradient at the nucleus, with the atoms at rest and no spin. η is that tensor's asymmetry, from 0 to 1, and near 1 the sign of C_Q means little. Q is 2.85783 for ²H, −25.58 for ¹⁷O, 772 for ¹¹⁵In, 107 for ⁷¹Ga and 122 for ⁶⁷Zn, in mb (Pyykkö, Mol. Phys. 116, 1328, 2018), the last good to 8%. The cores are frozen, so their polarisation is left out. The atoms described are any H, any hydroxyl's O, the nearest metal to any H on metal and, where electrons are trapped, the nearby metal or pair of metals whose spheres gain most s electrons in r²SCAN. Beside an H, those must also match the metals that hold the electrons in our DFT code. If that leaves no O or no metal, the most changed one is added, which is that within 4 Å whose 1s level the defect moves most, up or down. In, Ga and Zn count as bonded to O within 2.65, 2.35 and 2.5 Å, and to H within 2.45, 2.2 and 2.25, and H to O within 1.3.", "film's_making": "The film is modelled by 8 cubic, periodic and stoichiometric cells of 171 atoms, with no surface and no hydrogen of their own. A learned potential cooled each from a melt, at 10 K/ps from 1,900 to 700 K, at no pressure. r²SCAN relaxed the cells to zero pressure, though a cube keeps a shear stress of about 1 GPa, and aged them: it put a vacancy (neutral, and +2) or a proton at each O, or a hydride beside each metal atom, relaxed, undid that and relaxed again, and kept any form that was over 0.04 eV lower with no O–O or metal–metal bond. A wider search can still find lower ones. A sputtered or ALD film isn't made so, and its structure may differ.", "known_errors": "Against PySCF's r²SCAN with all electrons in 11 small molecules, the gradients at In, Ga and Zn were on average 10 to 12% too small with the usual potentials, and 2 to 4% with semicore ones, which free the next s and p shells. With either they were about 4% too small at O, and 3% too large at H. In four cells of amorphous InGaZnO₄, semicore potentials raised In's by 10%, Ga's by 9% and Zn's by 4%. No value here is corrected for that. In five defects' cells with the usual potentials, a cutoff of 600 eV or four k-points moved an element's in r²SCAN by under 1% on average. No larger cell was tried, and no second code has repeated a film.", "lab_check": "Against seven measured couplings of Zn, Ga and O in crystalline oxides and hydroxides, r²SCAN's median miss was 20%, which misses our bar of 15%, LAK's 20% and HSE06's 18%. r²SCAN's were 20 to 26% too small at three Ga, 43% at the one Zn, and up to 17% too large at three O. With semicore potentials, which we tried afterwards, its median miss was 18%. We found none at In or H, or in a film.", "series": "Quadrupole couplings: single H atoms in oxygen vacancies in amorphous In–Ga–Zn oxide (In:Ga:Zn = 2:1:1)", "cell": {"name": "cell 7, site 160", "atoms_with_no_defect": "In36 Ga18 Zn18 O99", "side_Å": 13.11, "film's_density_g/cm³": 6.1}, "charge": "+1", "hydrogen_is": "H on metal", "metals_about_the_vacant_site_in_the_perfect_film": "Ga2Zn", "atoms_within_4_Å_of_the_defect_or_described_below,_by_their_numbers_in_this_cell,_xyz_in_Å": "the vacant site: -0.23 -0.10 -0.09; H 170: 0.00 0.00 0.00; Ga 42: 1.44 -0.75 0.04; Zn 65: -1.01 -1.45 0.92; O 143: 0.63 -2.47 -0.19; Ga 37: -1.14 1.77 1.39; O 145: -1.52 0.74 -2.08; O 122: -2.16 0.26 1.74; O 123: 1.19 1.87 -1.54; O 141: -2.32 -1.79 -0.37; Ga 41: -1.96 -1.01 -1.98; O 130: 2.19 -0.27 1.65; O 101: 0.60 2.49 1.17; O 127: -0.25 -1.70 2.61; O 139: 2.93 -0.50 -1.02; O 168: -0.56 -1.77 -2.93; O 147: -2.16 2.65 0.18; Ga 45: 1.00 3.36 -0.52; In 6: -0.04 1.93 -3.20; Ga 46: 0.43 -3.23 -2.05; In 5: 2.64 1.81 2.03; Zn 62: 2.88 1.25 -2.20; In 7: -3.08 2.06 -1.77", "nuclei": [{"nucleus": "²H of atom 170", "is": "an H on metal", "neighbours_(and_how_many_O_each_metal_has)": "Ga at 1.62 Å (3 O), Zn at 1.99 Å (4 O); nearest O at 2.55 and 2.68 Å", "C_Q_MHz": {"r²SCAN": 0.057, "LAK": 0.059, "HSE06": 0.058}, "η": {"r²SCAN": 0.28, "LAK": 0.27, "HSE06": 0.29}}, {"nucleus": "¹⁷O of atom 122", "is": "the most changed O within 4 Å", "neighbours_(and_how_many_O_each_metal_has)": "Ga at 1.86 Å (4 O), In at 2.18 Å (4 O), In at 2.19 Å (5 O), Zn at 2.22 Å (4 O)", "from_the_defect_Å": 2.68, "in_the_perfect_film": "Ga at 1.89 Å (4 O), In at 2.11 Å (4 O), In at 2.16 Å (6 O), Zn at 2.49 Å (5 O)", "moved_from_there_Å": 0.21, "in_the_perfect_film_in_r²SCAN": {"C_Q_MHz": 5.0, "η": 0.34}, "C_Q_MHz": {"r²SCAN": 3.46, "LAK": 3.32, "HSE06": 3.58}, "η": {"r²SCAN": 0.69, "LAK": 0.73, "HSE06": 0.66}}, {"nucleus": "⁷¹Ga of atom 42", "is": "the nearest metal to an H on metal", "neighbours": "O at 1.84, 1.85 and 1.91 Å; H at 1.62 Å; nearest metal Zn at 2.69 Å", "from_the_defect_Å": 1.62, "in_the_perfect_film": "O at 1.83, 1.84, 1.85 and 1.90 Å; nearest metal Zn at 2.79 Å", "moved_from_there_Å": 0.09, "in_the_perfect_film_in_r²SCAN": {"C_Q_MHz": 19.2, "η": 0.64}, "C_Q_MHz": {"r²SCAN": 21.0, "LAK": 21.0, "HSE06": 21.7}, "η": {"r²SCAN": 0.81, "LAK": 0.8, "HSE06": 0.8}}], "other_atoms_within_4_Å": {"columns": "the atom (and its neighbours), its distance from the defect in Å, C_Q in MHz in the perfect film in r²SCAN, the same here in r²SCAN, LAK and HSE06, and η here in r²SCAN", "rows": ["Zn 65 (4 O and 1 H, was 5 O) 1.86 -36.3 -37.8 -37.9 -39.4 0.47", "O 143 (InGa2Zn) 2.52 4.30 4.03 3.81 4.19 0.34", "Ga 37 (4 O) 2.52 23.9 33.3 33.6 34.4 0.18", "O 145 (In2Ga) 2.52 5.60 5.35 5.02 5.54 0.62", "O 123 (InGaZn) 2.70 5.23 4.82 4.56 4.95 0.58", "O 141 (InGaZn) 2.71 4.63 5.11 4.69 5.38 0.22", "Ga 41 (4 O) 2.72 -24.0 -16.5 -16.5 -17.2 0.78", "O 130 (In2Ga) 2.75 5.35 5.26 4.91 5.47 0.11", "O 101 (In2Ga2) 2.81 2.08 -2.68 -2.58 -2.74 0.83", "O 127 (In2Zn) 3.13 4.33 4.34 3.97 4.57 0.54", "O 139 (Ga2Zn2) 3.14 -3.18 -3.26 -3.16 -3.37 0.69", "O 168 (Ga3) 3.32 5.86 5.90 5.56 6.12 0.70", "O 147 (In2Ga) 3.37 4.59 4.35 -4.10 4.61 1.00", "Ga 45 (4 O) 3.55 20.3 18.2 18.4 19.2 0.89", "In 6 (5 O) 3.72 131 123 120 127 0.12", "Ga 46 (5 O) 3.76 -8.6 9.5 9.6 9.8 0.88", "In 5 (5 O) 3.79 -345 -360 -357 -382 0.52", "Zn 62 (4 O) 3.84 30.3 31.3 31.9 31.8 0.18", "In 7 (6 O) 3.95 131 -134 -133 -139 0.56"]}, "run_times": ["r²SCAN ground state, with core levels and field gradients, in VASP, 2 runs (171 atoms): 644 to 713 s each on 16 vCPUs (Intel Xeon).", "LAK ground state, with core levels and field gradients, in VASP (171 atoms): 931 s on 16 vCPUs (AMD EPYC).", "HSE06 ground state, with core levels and field gradients, in VASP (171 atoms): 3,902 s on 16 vCPUs (AMD EPYC)."]}